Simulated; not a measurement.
{"formula": "Cs2PbO3", "space_group": "Cmcm", "property": "elastic stiffness", "method": {"name": "r²SCAN, from the stresses under strains of about 1% with the atoms relaxed, at 0 K", "program": "dft", "known_error": "In our tests of r²SCAN on semiconductors and insulators without moments, the bulk modulus was typically 6% from the measured one (167 crystals), and the shear modulus 4%, mostly too high (57)."}, "notes": ["The constants are the independent ones, in Voigt's notation, with x along a and y in the plane of a and b.", "The first three moduli are a polycrystal's, as Hill's means of Reuss's and Voigt's bounds, and they give the sound speeds and the Debye temperature. The hydrostatic bulk modulus is a single crystal's, in the limit of zero pressure. The minimum conductivity is Cahill's estimate of what vibrations alone would carry in the same solid fully disordered, at high temperature, and isn't the crystal's.", "An elastically stable crystal can still have unstable vibrations.", "The values leave out spin–orbit coupling.", "The remaining notes are on the crystal's structure and ground state.", "The gap in r²SCAN is typically 20 to 30% too narrow, by our tests."], "caution": "Some of these results are doubtful; see the notes after them.", "values": {"bulk_modulus_GPa": 42.0, "shear_modulus_GPa": 12.6, "young_modulus_GPa": 34.4, "poisson_ratio": 0.36, "elastically_stable": true, "elastic_constants_GPa": {"C11": 72.0, "C12": 28.4, "C13": 15.4, "C22": 66.2, "C23": 28.8, "C33": 97.2, "C44": 24.1, "C55": 1.9, "C66": 12.1}, "density_g_per_cm3": 6.37, "hydrostatic_bulk_modulus_GPa": 41.7, "bulk_modulus_bounds_GPa": [41.7, 42.3], "shear_modulus_bounds_GPa": [6.7, 18.5], "universal_anisotropy_index": 8.7, "bulk_over_shear_modulus": 3.33, "young_moduli_along_x_y_z_GPa": [59.7, 49.5, 84.5], "linear_compressibilities_along_x_y_z_per_TPa": [9.22, 8.39, 6.34], "longitudinal_sound_speed_km_per_s": 3.04, "transverse_sound_speed_km_per_s": 1.41, "mean_sound_speed_km_per_s": 1.58, "debye_temperature_K": 167, "minimum_lattice_thermal_conductivity_W_per_m_K": 0.41}, "structure": {"cell": {"a": 11.381, "b": 7.843, "c": 6.087}, "sites": [["Cs", "8g", 0.1627, 0.1459, 0.25], ["Pb", "4c", 0, 0.5889, 0.25], ["O", "4c", 0, 0.849, 0.25], ["O", "8e", 0.3757, 0, 0]], "relaxed_in": "r²SCAN", "starting_structure": "a calculated one from the Materials Project"}, "ground_state": {"method": "r²SCAN", "program": "dft", "energy_above_hull_meV_per_atom": 0, "magnetic_order": "none"}, "notes_on_the_results": {"notes": ["The crystal is so anisotropic that its polycrystal's shear modulus, and what follows from that, is only a rough guide."]}, "run_times": {"this_property": ["r²SCAN relaxation in a fixed cell for the elastic constants, 7 runs (12 atoms, 72 k-points): from 8 s (3 steps) to 15 s (5 steps) on 16 vCPUs (AMD EPYC), summing to 88 s."]}}